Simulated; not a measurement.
{"formula": "CaMgOS", "space_group": "Pca2_1", "property": "effective masses", "method": {"name": "r²SCAN without spin–orbit coupling or phonons, as the bare bands' conductivity masses, averaged over each edge's carriers at 300 K", "program": "The DFT code and BoltzTraP2 26.3.1", "known_error": "In our tests against HSE06 with spin–orbit coupling, r²SCAN's mean masses were 8% off for the electrons of 12 semiconductors and 13% off for the holes of nine, which were mostly too light."}, "notes": ["A carrier's mass is the harmonic mean over directions.", "The distance to the next band is the least at one k-point, among the states within 0.1 eV of the edge.", "Coordinates of k are in the reciprocal axes of the conventional cell.", "The remaining notes are on the crystal's structure and ground state.", "The gap in r²SCAN is typically 20 to 30% too narrow, by our tests."], "structure": {"cell": {"a": 5.846, "b": 8.811, "c": 5.599}, "sites": [["Ca", "4a", 0.0004, 0.1668, 0], ["Mg", "4a", 0.1056, 0.5715, 0.0943], ["O", "4a", 0.0899, 0.5799, 0.4477], ["S", "4a", 0.0087, 0.1601, 0.4996]], "relaxed_in": "r²SCAN", "starting_structure": "a calculated one from the Open Quantum Materials Database"}, "values": {"electron_mass_mₑ": 0.53, "electron_masses_by_direction_mₑ": {"along c": 0.35, "along a": 0.37, "along b": 28}, "electron_density_of_states_mass_mₑ": 1.1, "effective_density_of_conduction_states_at_300_K_per_cm3": 2.7e+19, "conduction_bottom_at": "zone-boundary point k = (0, 0.5, 0)", "distance_to_the_next_conduction_band_eV": 0.36, "hole_mass_mₑ": 1.1, "hole_masses_by_direction_mₑ": {"along c": 0.7, "along a": 0.77, "along b": 42}, "hole_density_of_states_mass_mₑ": 2.4, "effective_density_of_valence_states_at_300_K_per_cm3": 9.1e+19, "valence_top_at": "Γ", "distance_to_the_next_valence_band_eV": 0.0}, "ground_state": {"method": "r²SCAN", "program": "dft", "energy_above_hull_meV_per_atom": 128, "magnetic_order": "none"}, "run_times": {"this_property": ["r²SCAN single point with band energies, 6 runs (16 atoms, 36 k-points): from 10 s (bands at 45 k-points) to 25 s (bands at 320 k-points) on 16 vCPUs (AMD EPYC), summing to 1.8 min.", "BoltzTraP2, band interpolation and Boltzmann transport (16 atoms, 6 bands, 541 irreducible k-points): 16 s on 4 vCPUs (AMD EPYC).", "Together these used 30 vCPU-minutes."]}}